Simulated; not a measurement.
{"material": "amorphous In₅₅Sn₄₅ oxide", "nominal_atomic_percent": {"In": 20.18, "O": 63.3, "Sn": 16.51}, "how_its_cells_were_made": "The learned potential PET-MAD-S 1.6 cooled 6 melts of about 99 atoms (starting temperature 3400 to 3900 K) at 74 to 260 K/ps, with its pressure corrected to DFT's, to 45% of their starting temperature, and then to 300 K in a few ps. VASP, in r²SCAN+rVV10 without spin, then relaxed each glass's atoms and volume at 0 K. Springs kept the hot anions from pairing. So fast a quench leaves more disorder than a real glass has, and the composition may really crystallise or unmix.", "cells": 6, "density": {"method": "The volume that VASP's r²SCAN+rVV10 gave after the learned potential's quench.", "known_error": "It was 4% from the measured density (root mean square) in 45 oxide glasses and dense films.", "g_per_cm3": 6.71}, "thermal_conductivity": {"method": "Calculated by the harmonic theory of Allen and Feldman, in r²SCAN+rVV10 without spin, by our plane-wave PAW DFT code. That relaxed each cell's atoms again at its volume, to 0.003 eV/Å, and found its force constants by perturbation theory, at 500 eV and Γ. They were interpolated to 4×4×4 wavevectors, with the long-ranged forces of the Born charges. A mode's diffusivity sums its couplings to the others by the heat flux, and we gave that sum's delta function a Gaussian's standard deviation of 1 to 1.1 meV, which is four spacings of the lower half of the modes. The modes have Bose–Einstein statistics, and the structure is frozen at every temperature. Anharmonicity, the long free paths of sound waves, any electrons' heat and a film's interfaces are left out.", "known_error": "It usually reads low, and it failed its check on films. For about 55 bulk oxide glasses at room temperature, it gave a median 0.8 of the measured value, and 0.65 to 1.1 for eight in ten. About a quarter of those were measured as diffusivities, which we multiplied by our own heat capacities. For 19 oxide and nitride films the median was 0.8 too, but that range was 0.5 to 1.6, and it predicted the changes between one laboratory's films no better than assuming none. In–Zn and In–Ga–Zn oxides read 0.45 to 0.75, and no oxide of Hf or Zr could be checked. Other temperatures are nearly unchecked, and the cold values can be much lower still, as Si₃N₄'s was at 100 K.", "numerical_tests": "In tests on three to fourteen oxide cells each, other k-points, a higher cutoff or HSE06 moved the value at 300 K by under 2%. Twice the atoms moved Al₂O₃'s by 2%, and SiO₂'s by −1 ± 8%. VASP's force constants, with our own sum, agreed within 3% in two cells.", "cautions": ["Some of these results are doubtful; see the notes after them."], "at_300_k_w_per_m_k": 0.791, "its_standard_error_over_the_cells": 0.02, "by_cell_at_300_k_w_per_m_k": {"1": 0.723, "2": 0.829, "3": 0.855, "4": 0.749, "5": 0.808, "6": 0.782}, "thermal_diffusivity_at_300_k_mm2_per_s": 0.323, "by_temperature_w_per_m_k": {"100 K": 0.439, "150 K": 0.578, "200 K": 0.675, "250 K": 0.743, "300 K": 0.791, "400 K": 0.849, "500 K": 0.881, "600 K": 0.899}, "notes_on_the_results": {"cautions": ["In cell 3, the Bragg reflections are near or over our limit for a glass, so there may be some crystalline order.", "In cells 4 and 5, some interpolated modes away from Γ are imaginary, and are left out.", "In cell 4, halving or doubling the Gaussian changes the value at 100 K by 10%."]}}, "minimum_thermal_conductivity": {"method": "Cahill and Pohl's formula, for comparison, with the speeds of sound from Voigt's averages of VASP's r²SCAN+rVV10 elastic constants. For those a learned potential proposed how the ions follow a strain.", "known_error": "For about 75 oxides and nitrides, the value at 300 K was a median 1.0 times the measured one, and 0.7 to 1.6 for eight in ten. Such cells' Young's moduli average about a fifth under the measured ones, so the speeds are probably a tenth low.", "longitudinal_and_transverse_speeds_km_per_s": [5.05, 2.56], "at_300_k_w_per_m_k": 0.91, "at_high_temperature_w_per_m_k": 1.0}, "thermodynamics": {"method": "Our harmonic sums over the same r²SCAN+rVV10 modes of our DFT code, at constant volume.", "known_error": "They weren't checked against measurements. They leave out anharmonicity, expansion, the glass transition and the configurational entropy.", "heat_capacity_j_per_g_k": {"100 K": 0.16, "150 K": 0.234, "200 K": 0.291, "250 K": 0.334, "300 K": 0.365, "400 K": 0.403, "500 K": 0.425, "600 K": 0.438}, "vibrational_entropy_at_300_k_j_per_k_and_mole_of_atoms": 21.2, "zero_point_energy_mev_per_atom": 64.4}, "vibrations": {"method": "Our sums over the same harmonic r²SCAN+rVV10 modes and Allen–Feldman diffusivities of our DFT code, with the cells pooled. A participation ratio is 1 where all atoms share a mode's energy equally.", "known_error": "They weren't checked against measurements. In four cells of various glasses, VASP's wavenumbers agreed within about 5 cm⁻¹ (root mean square). So small a cell describes the lowest band poorly, and overstates a localised mode's participation ratio.", "columns": ["per cent of the modes", "their mean diffusivity in mm²/s", "per cent of the conductivity at 300 K", "their mean participation ratio at Γ", "per cent of the infrared intensity at Γ, by the Born charges of every cell"], "by_wavenumber_per_cm": {"0 to 50": [1.8, 0.923, 6.6, 0.15, 0.3], "50 to 100": [8.7, 0.486, 16.8, 0.27, 1.4], "100 to 150": [11.2, 0.428, 18.5, 0.31, 2.4], "150 to 200": [10.1, 0.38, 14.4, 0.37, 4.4], "200 to 250": [9.0, 0.292, 9.6, 0.39, 6.3], "250 to 300": [7.2, 0.209, 5.3, 0.36, 7.4], "300 to 350": [6.2, 0.204, 4.2, 0.29, 8.7], "350 to 400": [5.7, 0.215, 3.8, 0.26, 11.3], "400 to 450": [6.4, 0.253, 4.6, 0.26, 15.3], "450 to 500": [6.4, 0.287, 4.9, 0.28, 14.7], "500 to 550": [6.4, 0.265, 4.1, 0.26, 8.6], "550 to 600": [6.1, 0.239, 3.2, 0.25, 7.1], "600 to 650": [5.8, 0.206, 2.4, 0.21, 5.5], "650 to 700": [4.5, 0.154, 1.2, 0.15, 3.9], "700 to 750": [3.2, 0.072, 0.4, 0.07, 2.1], "750 to 800": [1.0, 0.02, 0.0, 0.04, 0.5], "800 to 850": [0.2, 0.004, 0.0, 0.02, 0.2]}}, "dielectric_response": {"method": "Perturbation theory in r²SCAN+rVV10 by our DFT code, on a shifted 2×2×2 mesh, with the ions' part from the harmonic modes at Γ. One soft mode can dominate that part in a cell, so these are medians over every cell.", "known_error": "These weren't themselves checked against measurements. In 356 oxide cells both constants were a median 2% above those of a method in VASP, whose static constant erred by about 25% against measured oxides. That one was 1.6 to 1.8 times too high for five of nine films with much La or Zr, and only 0.4 to 0.6 of the four highest measured constants, those of Nb₂O₅, SrTa₂O₆, LaLuO₃ and a bismuth borate.", "electronic_dielectric_constant": 4.35, "static_dielectric_constant": 16.3, "mean_born_charges_e": {"In": 3.34, "O": -2.12, "Sn": 4.03}}, "notes_on_the_results": {"remarks": ["3 of the 6 melts showed Bragg peaks at first, and ended amorphous only when cooled again, faster."]}, "run_times": ["r²SCAN+rVV10 relaxation, perturbation theory with a field and Allen–Feldman sums in our DFT code, 6 runs (98 to 101 atoms): 565 to 752 s each on 16 vCPUs (AMD EPYC)."]}